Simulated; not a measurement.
{"formula": "CuZnGe2O6", "space_group": "C2/c", "property": "Bader charges", "method": {"name": "r²SCAN+U (U = 3 eV on Cu), with Bader's analysis of the density", "program": "our DFT code", "known_error": "In our tests on over 100 crystals, our DFT code's and VASP's mean charges of an element differed by 0.01 e in the median, and by about 0.3 e at most, in perchlorates, where our DFT code's match a calculation with all the electrons."}, "notes": ["A Bader charge is not an oxidation state: in a salt it's usually smaller, and in an alloy it also counts how the atoms share the space.", "Our own script averages the atoms' charges, and gives any maximum of the density on a bond between two like atoms of a non-metal or metalloid to those atoms.", "The remaining notes are on the crystal's structure and ground state.", "In our tests on ten oxides and oxychlorides of divalent Cu, the gap in r²SCAN with a U missed measured ones by 0.4 eV on average, and was from 1.0 too narrow to 0.4 too wide.", "r²SCAN+U can choose the wrong magnetic order, or give one to a crystal that really has none."], "structure": {"cell": {"a": 9.838, "b": 9.288, "c": 5.144, "beta": 105.68}, "sites": [["Cu", "4e", 0, 0.0953, 0.25], ["Zn", "4e", 0, 0.7395, 0.25], ["Ge", "8f", 0.2009, 0.408, 0.2847], ["O", "8f", 0.1135, 0.0922, 0.6214], ["O", "8f", 0.1192, 0.2585, 0.1156], ["O", "8f", 0.1438, 0.4362, 0.5809]], "relaxed_in": "r²SCAN+U (U = 3 eV on Cu)", "starting_structure": "a calculated one from the Alexandria database"}, "values": {"mean_charges_e": {"Cu": 1.31, "Zn": 1.4, "Ge": 2.46, "O": -1.27}, "mean_basin_volumes_Å3": {"Cu": 9.0, "Zn": 9.5, "Ge": 7.8, "O": 13.2}}, "ground_state": {"method": "r²SCAN+U", "program": "our DFT code", "energy_above_hull_meV_per_atom": 47, "magnetic_order": "antiferromagnetic"}, "run_times": {"this_property": ["Our DFT code, r²SCAN+U single point with Bader charges (20 atoms, 168 k-points, spin-polarised): 73 s on 16 vCPUs (AMD EPYC)."]}}